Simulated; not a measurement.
{"series": "Oxygen vacancies in whole cells of amorphous In–Ga–Zn oxides with Ga:Zn = 1:2", "what_changes": "In's share of the cations, and the rate of cooling where the members' names differ in it", "about": "These values are gathered from the members' own records, and the series may have further members that aren't given here. A pair of members is compared in the methods that have both. The methods disagree on it if two put it in opposite orders, each by more than any stated margin, and it's otherwise too close to tell if one is within that margin. Signs are counted likewise. A percentage is null where the mean size is within the margin. Agreement between methods doesn't show that they're right.", "quantities": [{"quantity": "the mean over cells of the level (+2/0) between a cell's lowest forms, from the conduction edge, in eV", "methods_and_checks": ["Plane-wave PAW DFT, in periodic amorphous cells of about 72 metal atoms that a learned potential quenched and r²SCAN relaxed. r²SCAN found the structures, and the hybrids are single points there. DD-PBE0 has 1/ε∞ of exact exchange, and HISS is a double range-separated hybrid. \"HSE06, relaxed\" is no single point, but has each structure converged again in HSE06. The hybrids ran only at each cell's weightiest sites and saddles, of which there are mostly 10 to 25. The ionised vacancy's lowest site is the lowest of a search with a short anneal, net of any lasting gain that was found in the glass, and without changes that span the cell, which can lie lower. A neutral form counts only if it keeps its electrons, though one that gives them to the conduction band may lie lower. The methods share their cells, so they can agree on a difference that is only the cells' scatter, and the margin is only about one standard error of a difference. A formation energy has the Fermi level at the same method's conduction edge, with the atoms at rest, counts O from ½O₂ and H from ½H₂, and has Kumagai and Oba's correction for a charge's images, as the mean over the cell's converged structures at that charge. The level is the Fermi level at which the lowest forms that were found at the two charges tie, wherever they lie in the cell. It's counted from that edge, so one in the gap is negative. We found no measured thermodynamic level or formation energy of this defect in an amorphous film, so those and their trends with composition are unchecked. In crystalline ZnO, each method makes the vacancy deep, with no stable +1 charge, as is observed. Its filled level's depth there was 32% (1.0 eV) less than its absorption peak's energy in HSE06, which misses our bar of 0.8 eV, and 9 to 11% less in DD-PBE0 and HISS. With no bar set, 53 neutral vacancies' filled levels in amorphous InGaZnO₄ were compared with the mean optical depths of states in two sorts of transistor, which were put down to vacancies only by comparison with DFT. On average HSE06's were 17 and 31% too shallow, DD-PBE0's 36 and 13% too deep, and HISS's within 15%. HSE06's gap of amorphous InGaZnO₄ is 21% under measured ones, and DD-PBE0's and HISS's are 8 to 9% over."], "members": [{"member": "In:Ga:Zn = 0:1:2, cooled at 30 K/ps", "note": "7 cells have it, and the standard error is about 0.07.", "r²SCAN": 0.08, "HSE06": -0.14, "DD-PBE0": -0.62, "HISS": -0.42, "HSE06, relaxed": -0.16}, {"member": "In:Ga:Zn = 1:3:6, cooled at 10 K/ps", "note": "8 cells have it, and the standard error is about 0.04.", "r²SCAN": 0.2, "HSE06": -0.05, "DD-PBE0": -0.49, "HISS": -0.31, "HSE06, relaxed": -0.08}, {"member": "In:Ga:Zn = 1:1:2, cooled at 30 K/ps", "note": "8 cells have it, and the standard error is about 0.05.", "r²SCAN": 0.25, "HSE06": 0.04, "DD-PBE0": -0.36, "HISS": -0.23, "HSE06, relaxed": 0.0}, {"member": "In:Ga:Zn = 2:1:2, cooled at 10 K/ps", "note": "7 cells have it, and the standard error is about 0.07.", "r²SCAN": 0.52, "HSE06": 0.3, "DD-PBE0": -0.05, "HISS": 0.04, "HSE06, relaxed": 0.27}, {"member": "In:Ga:Zn = 3:1:2, cooled at 10 K/ps", "note": "7 cells have it, and the standard error is about 0.07. In 1 of those cells it rests on a trap that is shallow in r²SCAN, and half or more of such forms ionised in a larger cell.", "r²SCAN": 0.58, "HSE06": 0.43, "DD-PBE0": 0.09, "HISS": 0.15, "HSE06, relaxed": 0.39}], "agreement": {"margin": 0.1, "all methods": {"on_each_member's_sign": {"agree": 0, "disagree": 2, "too_close_to_tell": 3}, "on_each_pair's_order": {"agree": 7, "disagree": 0, "too_close_to_tell": 3}}, "HSE06 against r²SCAN": {"on_each_member's_sign": {"agree": 2, "disagree": 0, "too_close_to_tell": 3}, "on_each_pair's_order": {"agree": 7, "disagree": 0, "too_close_to_tell": 3}, "mean_difference": -0.21, "mean_absolute_difference_as_percent_of_the_mean_size": 64.4, "mean_absolute_difference_in_changes_between_members_as_percent_of_their_mean_size": 15.9}, "DD-PBE0 against r²SCAN": {"on_each_member's_sign": {"agree": 0, "disagree": 2, "too_close_to_tell": 3}, "on_each_pair's_order": {"agree": 8, "disagree": 0, "too_close_to_tell": 2}, "mean_difference": -0.612, "mean_absolute_difference_as_percent_of_the_mean_size": 187.7, "mean_absolute_difference_in_changes_between_members_as_percent_of_their_mean_size": 40.9}, "HISS against r²SCAN": {"on_each_member's_sign": {"agree": 1, "disagree": 2, "too_close_to_tell": 2}, "on_each_pair's_order": {"agree": 8, "disagree": 0, "too_close_to_tell": 2}, "mean_difference": -0.48, "mean_absolute_difference_as_percent_of_the_mean_size": 147.2}, "HSE06, relaxed against r²SCAN": {"on_each_member's_sign": {"agree": 2, "disagree": 0, "too_close_to_tell": 3}, "on_each_pair's_order": {"agree": 7, "disagree": 0, "too_close_to_tell": 3}, "mean_difference": -0.242, "mean_absolute_difference_as_percent_of_the_mean_size": 74.2, "mean_absolute_difference_in_changes_between_members_as_percent_of_their_mean_size": 14.4}}}, {"quantity": "the mean over cells of a cell's lowest formation energy at charge +2, with the Fermi level at the conduction edge, in eV", "methods_and_checks": ["Plane-wave PAW DFT, in periodic amorphous cells of about 72 metal atoms that a learned potential quenched and r²SCAN relaxed. r²SCAN found the structures, and the hybrids are single points there. DD-PBE0 has 1/ε∞ of exact exchange, and HISS is a double range-separated hybrid. \"HSE06, relaxed\" is no single point, but has each structure converged again in HSE06. The hybrids ran only at each cell's weightiest sites and saddles, of which there are mostly 10 to 25. The ionised vacancy's lowest site is the lowest of a search with a short anneal, net of any lasting gain that was found in the glass, and without changes that span the cell, which can lie lower. A neutral form counts only if it keeps its electrons, though one that gives them to the conduction band may lie lower. The methods share their cells, so they can agree on a difference that is only the cells' scatter, and the margin is only about one standard error of a difference. A formation energy has the Fermi level at the same method's conduction edge, with the atoms at rest, counts O from ½O₂ and H from ½H₂, and has Kumagai and Oba's correction for a charge's images, as the mean over the cell's converged structures at that charge. The level is the Fermi level at which the lowest forms that were found at the two charges tie, wherever they lie in the cell. It's counted from that edge, so one in the gap is negative. We found no measured thermodynamic level or formation energy of this defect in an amorphous film, so those and their trends with composition are unchecked. In crystalline ZnO, each method makes the vacancy deep, with no stable +1 charge, as is observed. Its filled level's depth there was 32% (1.0 eV) less than its absorption peak's energy in HSE06, which misses our bar of 0.8 eV, and 9 to 11% less in DD-PBE0 and HISS. With no bar set, 53 neutral vacancies' filled levels in amorphous InGaZnO₄ were compared with the mean optical depths of states in two sorts of transistor, which were put down to vacancies only by comparison with DFT. On average HSE06's were 17 and 31% too shallow, DD-PBE0's 36 and 13% too deep, and HISS's within 15%. HSE06's gap of amorphous InGaZnO₄ is 21% under measured ones, and DD-PBE0's and HISS's are 8 to 9% over."], "members": [{"member": "In:Ga:Zn = 0:1:2, cooled at 30 K/ps", "note": "7 cells have it, and the standard error is about 0.12.", "r²SCAN": 2.81, "HSE06": 3.1, "DD-PBE0": 4.16, "HISS": 4.03, "HSE06, relaxed": 3.13}, {"member": "In:Ga:Zn = 1:3:6, cooled at 10 K/ps", "note": "8 cells have it, and the standard error is about 0.09.", "r²SCAN": 2.37, "HSE06": 2.64, "DD-PBE0": 3.57, "HISS": 3.49, "HSE06, relaxed": 2.69}, {"member": "In:Ga:Zn = 1:1:2, cooled at 30 K/ps", "note": "8 cells have it, and the standard error is about 0.09.", "r²SCAN": 2.15, "HSE06": 2.38, "DD-PBE0": 3.25, "HISS": 3.32, "HSE06, relaxed": 2.45}, {"member": "In:Ga:Zn = 2:1:2, cooled at 10 K/ps", "note": "7 cells have it, and the standard error is about 0.08.", "r²SCAN": 1.51, "HSE06": 1.69, "DD-PBE0": 2.42, "HISS": 2.57, "HSE06, relaxed": 1.75}, {"member": "In:Ga:Zn = 3:1:2, cooled at 10 K/ps", "note": "7 cells have it, and the standard error is about 0.11.", "r²SCAN": 1.43, "HSE06": 1.49, "DD-PBE0": 2.18, "HISS": 2.39, "HSE06, relaxed": 1.56}], "agreement": {"margin": 0.17, "all methods": {"on_each_member's_sign": {"agree": 5, "disagree": 0}, "on_each_pair's_order": {"agree": 8, "disagree": 0, "too_close_to_tell": 2}}, "HSE06 against r²SCAN": {"on_each_member's_sign": {"agree": 5, "disagree": 0}, "on_each_pair's_order": {"agree": 9, "disagree": 0, "too_close_to_tell": 1}, "mean_difference": 0.206, "mean_absolute_difference_as_percent_of_the_mean_size": 10.0, "mean_absolute_difference_in_changes_between_members_as_percent_of_their_mean_size": 15.2}, "DD-PBE0 against r²SCAN": {"on_each_member's_sign": {"agree": 5, "disagree": 0}, "on_each_pair's_order": {"agree": 9, "disagree": 0, "too_close_to_tell": 1}, "mean_difference": 1.06, "mean_absolute_difference_as_percent_of_the_mean_size": 51.7, "mean_absolute_difference_in_changes_between_members_as_percent_of_their_mean_size": 41.2}, "HISS against r²SCAN": {"on_each_member's_sign": {"agree": 5, "disagree": 0}, "on_each_pair's_order": {"agree": 8, "disagree": 0, "too_close_to_tell": 2}, "mean_difference": 1.11, "mean_absolute_difference_as_percent_of_the_mean_size": 53.8, "mean_absolute_difference_in_changes_between_members_as_percent_of_their_mean_size": 17.4}, "HSE06, relaxed against r²SCAN": {"on_each_member's_sign": {"agree": 5, "disagree": 0}, "on_each_pair's_order": {"agree": 9, "disagree": 0, "too_close_to_tell": 1}, "mean_difference": 0.262, "mean_absolute_difference_in_changes_between_members_as_percent_of_their_mean_size": 12.7}}}, {"quantity": "the mean over cells of a cell's lowest formation energy at charge 0, with the Fermi level at the conduction edge, in eV", "methods_and_checks": ["Plane-wave PAW DFT, in periodic amorphous cells of about 72 metal atoms that a learned potential quenched and r²SCAN relaxed. r²SCAN found the structures, and the hybrids are single points there. DD-PBE0 has 1/ε∞ of exact exchange, and HISS is a double range-separated hybrid. \"HSE06, relaxed\" is no single point, but has each structure converged again in HSE06. The hybrids ran only at each cell's weightiest sites and saddles, of which there are mostly 10 to 25. The ionised vacancy's lowest site is the lowest of a search with a short anneal, net of any lasting gain that was found in the glass, and without changes that span the cell, which can lie lower. A neutral form counts only if it keeps its electrons, though one that gives them to the conduction band may lie lower. The methods share their cells, so they can agree on a difference that is only the cells' scatter, and the margin is only about one standard error of a difference. A formation energy has the Fermi level at the same method's conduction edge, with the atoms at rest, counts O from ½O₂ and H from ½H₂, and has Kumagai and Oba's correction for a charge's images, as the mean over the cell's converged structures at that charge. The level is the Fermi level at which the lowest forms that were found at the two charges tie, wherever they lie in the cell. It's counted from that edge, so one in the gap is negative. We found no measured thermodynamic level or formation energy of this defect in an amorphous film, so those and their trends with composition are unchecked. In crystalline ZnO, each method makes the vacancy deep, with no stable +1 charge, as is observed. Its filled level's depth there was 32% (1.0 eV) less than its absorption peak's energy in HSE06, which misses our bar of 0.8 eV, and 9 to 11% less in DD-PBE0 and HISS. With no bar set, 53 neutral vacancies' filled levels in amorphous InGaZnO₄ were compared with the mean optical depths of states in two sorts of transistor, which were put down to vacancies only by comparison with DFT. On average HSE06's were 17 and 31% too shallow, DD-PBE0's 36 and 13% too deep, and HISS's within 15%. HSE06's gap of amorphous InGaZnO₄ is 21% under measured ones, and DD-PBE0's and HISS's are 8 to 9% over."], "members": [{"member": "In:Ga:Zn = 0:1:2, cooled at 30 K/ps", "note": "7 cells have it, and the standard error is about 0.04.", "r²SCAN": 2.96, "HSE06": 2.82, "DD-PBE0": 2.93, "HISS": 3.2, "HSE06, relaxed": 2.82}, {"member": "In:Ga:Zn = 1:3:6, cooled at 10 K/ps", "note": "8 cells have it, and the standard error is about 0.05.", "r²SCAN": 2.77, "HSE06": 2.53, "DD-PBE0": 2.59, "HISS": 2.86, "HSE06, relaxed": 2.52}, {"member": "In:Ga:Zn = 1:1:2, cooled at 30 K/ps", "note": "8 cells have it, and the standard error is about 0.06.", "r²SCAN": 2.65, "HSE06": 2.46, "DD-PBE0": 2.52, "HISS": 2.86, "HSE06, relaxed": 2.45}, {"member": "In:Ga:Zn = 2:1:2, cooled at 10 K/ps", "note": "7 cells have it, and the standard error is about 0.07.", "r²SCAN": 2.55, "HSE06": 2.29, "DD-PBE0": 2.33, "HISS": 2.64, "HSE06, relaxed": 2.3}, {"member": "In:Ga:Zn = 3:1:2, cooled at 10 K/ps", "note": "7 cells have it, and the standard error is about 0.10.", "r²SCAN": 2.58, "HSE06": 2.34, "DD-PBE0": 2.37, "HISS": 2.69, "HSE06, relaxed": 2.34}], "agreement": {"margin": 0.15, "all methods": {"on_each_member's_sign": {"agree": 5, "disagree": 0}, "on_each_pair's_order": {"agree": 6, "disagree": 0, "too_close_to_tell": 4}}, "HSE06 against r²SCAN": {"on_each_member's_sign": {"agree": 5, "disagree": 0}, "on_each_pair's_order": {"agree": 6, "disagree": 0, "too_close_to_tell": 4}, "mean_difference": -0.214, "mean_absolute_difference_as_percent_of_the_mean_size": 7.9, "mean_absolute_difference_in_changes_between_members_as_percent_of_their_mean_size": 28.7}, "DD-PBE0 against r²SCAN": {"on_each_member's_sign": {"agree": 5, "disagree": 0}, "on_each_pair's_order": {"agree": 6, "disagree": 0, "too_close_to_tell": 4}, "mean_difference": -0.154, "mean_absolute_difference_as_percent_of_the_mean_size": 5.7, "mean_absolute_difference_in_changes_between_members_as_percent_of_their_mean_size": 45.5}, "HISS against r²SCAN": {"on_each_member's_sign": {"agree": 5, "disagree": 0}, "on_each_pair's_order": {"agree": 6, "disagree": 0, "too_close_to_tell": 4}, "mean_difference": 0.148, "mean_absolute_difference_as_percent_of_the_mean_size": 5.5, "mean_absolute_difference_in_changes_between_members_as_percent_of_their_mean_size": 41.6}, "HSE06, relaxed against r²SCAN": {"on_each_member's_sign": {"agree": 5, "disagree": 0}, "on_each_pair's_order": {"agree": 6, "disagree": 0, "too_close_to_tell": 4}, "mean_difference": -0.216, "mean_absolute_difference_as_percent_of_the_mean_size": 8.0, "mean_absolute_difference_in_changes_between_members_as_percent_of_their_mean_size": 26.7}}}, {"quantity": "the mean over cells of the long-range barrier at charge +2, in eV", "methods_and_checks": ["Plane-wave PAW DFT, in periodic amorphous cells of about 72 metal atoms that a learned potential quenched and r²SCAN relaxed. r²SCAN found the structures, and the hybrids are single points there. DD-PBE0 has 1/ε∞ of exact exchange, and HISS is a double range-separated hybrid. \"HSE06, relaxed\" is no single point, but has each structure converged again in HSE06. The hybrids ran only at each cell's weightiest sites and saddles, of which there are mostly 10 to 25. The ionised vacancy's lowest site is the lowest of a search with a short anneal, net of any lasting gain that was found in the glass, and without changes that span the cell, which can lie lower. A neutral form counts only if it keeps its electrons, though one that gives them to the conduction band may lie lower. The methods share their cells, so they can agree on a difference that is only the cells' scatter, and the margin is only about one standard error of a difference. D is the diffusivity of one defect of charge +2 on a cell's network of hops, and the barrier is that of the lowest way across it. D is the vacancy's, as the net flow of O that it carries, and not a tracer's. D at the edge is for the Fermi level at the conduction edge, if the ionised vacancy freely becomes the cell's lowest neutral one, which is assumed not to move. That one's hops would raise it, and a lower neutral form would lower it. It leaves out the charge +1, and the change in vibrations between those two. We found no measured barrier or rate that is known to be this defect's, so these values are unchecked. Models of films' anneals and transistors' drift that were built on like calculations have missed their tests against measurements."], "members": [{"member": "In:Ga:Zn = 0:1:2, cooled at 30 K/ps", "note": "7 cells have it, and the standard error is about 0.10.", "r²SCAN": 1.47, "HSE06": 1.55, "DD-PBE0": 1.57, "HISS": 1.64, "HSE06, relaxed": 1.55}, {"member": "In:Ga:Zn = 1:3:6, cooled at 10 K/ps", "note": "8 cells have it, and the standard error is about 0.12.", "r²SCAN": 1.48, "HSE06": 1.53, "DD-PBE0": 1.58, "HISS": 1.76, "HSE06, relaxed": 1.53}, {"member": "In:Ga:Zn = 1:1:2, cooled at 30 K/ps", "note": "8 cells have it, and the standard error is about 0.06.", "r²SCAN": 1.28, "HSE06": 1.34, "DD-PBE0": 1.38, "HISS": 1.53, "HSE06, relaxed": 1.34}, {"member": "In:Ga:Zn = 2:1:2, cooled at 10 K/ps", "note": "7 cells have it, and the standard error is about 0.05.", "r²SCAN": 1.43, "HSE06": 1.46, "DD-PBE0": 1.48, "HISS": 1.66, "HSE06, relaxed": 1.46}, {"member": "In:Ga:Zn = 3:1:2, cooled at 10 K/ps", "note": "7 cells have it, and the standard error is about 0.09.", "r²SCAN": 1.39, "HSE06": 1.47, "DD-PBE0": 1.48, "HISS": 1.61, "HSE06, relaxed": 1.48}], "agreement": {"margin": 0.17, "all methods": {"on_each_member's_sign": {"agree": 5, "disagree": 0}, "on_each_pair's_order": {"agree": 1, "disagree": 0, "too_close_to_tell": 9}}, "HSE06 against r²SCAN": {"on_each_member's_sign": {"agree": 5, "disagree": 0}, "on_each_pair's_order": {"agree": 2, "disagree": 0, "too_close_to_tell": 8}, "mean_difference": 0.06, "mean_absolute_difference_as_percent_of_the_mean_size": 4.3, "mean_absolute_difference_in_changes_between_members_as_percent_of_their_mean_size": null}, "DD-PBE0 against r²SCAN": {"on_each_member's_sign": {"agree": 5, "disagree": 0}, "on_each_pair's_order": {"agree": 2, "disagree": 0, "too_close_to_tell": 8}, "mean_difference": 0.088, "mean_absolute_difference_as_percent_of_the_mean_size": 6.2, "mean_absolute_difference_in_changes_between_members_as_percent_of_their_mean_size": null}, "HISS against r²SCAN": {"on_each_member's_sign": {"agree": 5, "disagree": 0}, "on_each_pair's_order": {"agree": 1, "disagree": 0, "too_close_to_tell": 9}, "mean_difference": 0.23, "mean_absolute_difference_as_percent_of_the_mean_size": 16.3, "mean_absolute_difference_in_changes_between_members_as_percent_of_their_mean_size": null}, "HSE06, relaxed against r²SCAN": {"on_each_member's_sign": {"agree": 5, "disagree": 0}, "on_each_pair's_order": {"agree": 2, "disagree": 0, "too_close_to_tell": 8}, "mean_difference": 0.062, "mean_absolute_difference_as_percent_of_the_mean_size": 4.4, "mean_absolute_difference_in_changes_between_members_as_percent_of_their_mean_size": null}}}, {"quantity": "the mean over cells of the formation energy at charge +2 at the top of the lowest way of hops across a cell, with the Fermi level at the conduction edge, in eV", "methods_and_checks": ["Plane-wave PAW DFT, in periodic amorphous cells of about 72 metal atoms that a learned potential quenched and r²SCAN relaxed. r²SCAN found the structures, and the hybrids are single points there. DD-PBE0 has 1/ε∞ of exact exchange, and HISS is a double range-separated hybrid. \"HSE06, relaxed\" is no single point, but has each structure converged again in HSE06. The hybrids ran only at each cell's weightiest sites and saddles, of which there are mostly 10 to 25. The ionised vacancy's lowest site is the lowest of a search with a short anneal, net of any lasting gain that was found in the glass, and without changes that span the cell, which can lie lower. A neutral form counts only if it keeps its electrons, though one that gives them to the conduction band may lie lower. The methods share their cells, so they can agree on a difference that is only the cells' scatter, and the margin is only about one standard error of a difference. A formation energy has the Fermi level at the same method's conduction edge, with the atoms at rest, counts O from ½O₂ and H from ½H₂, and has Kumagai and Oba's correction for a charge's images, as the mean over the cell's converged structures at that charge. The level is the Fermi level at which the lowest forms that were found at the two charges tie, wherever they lie in the cell. It's counted from that edge, so one in the gap is negative. We found no measured barrier or rate that is known to be this defect's, so these values are unchecked. Models of films' anneals and transistors' drift that were built on like calculations have missed their tests against measurements."], "members": [{"member": "In:Ga:Zn = 0:1:2, cooled at 30 K/ps", "note": "7 cells have it, and the standard error is about 0.07.", "r²SCAN": 4.28, "HSE06": 4.65, "DD-PBE0": 5.73, "HISS": 5.67, "HSE06, relaxed": 4.68}, {"member": "In:Ga:Zn = 1:3:6, cooled at 10 K/ps", "note": "8 cells have it, and the standard error is about 0.14.", "r²SCAN": 3.85, "HSE06": 4.17, "DD-PBE0": 5.15, "HISS": 5.25, "HSE06, relaxed": 4.22}, {"member": "In:Ga:Zn = 1:1:2, cooled at 30 K/ps", "note": "8 cells have it, and the standard error is about 0.07.", "r²SCAN": 3.43, "HSE06": 3.73, "DD-PBE0": 4.63, "HISS": 4.85, "HSE06, relaxed": 3.79}, {"member": "In:Ga:Zn = 2:1:2, cooled at 10 K/ps", "note": "6 cells have it, and the standard error is about 0.06.", "r²SCAN": 2.93, "HSE06": 3.13, "DD-PBE0": 3.89, "HISS": 4.22, "HSE06, relaxed": 3.2}, {"member": "In:Ga:Zn = 3:1:2, cooled at 10 K/ps", "note": "7 cells have it, and the standard error is about 0.09.", "r²SCAN": 2.82, "HSE06": 2.96, "DD-PBE0": 3.66, "HISS": 4.0, "HSE06, relaxed": 3.03}], "agreement": {"margin": 0.2, "all methods": {"on_each_member's_sign": {"agree": 5, "disagree": 0}, "on_each_pair's_order": {"agree": 9, "disagree": 0, "too_close_to_tell": 1}}, "HSE06 against r²SCAN": {"on_each_member's_sign": {"agree": 5, "disagree": 0}, "on_each_pair's_order": {"agree": 9, "disagree": 0, "too_close_to_tell": 1}, "mean_difference": 0.266, "mean_absolute_difference_as_percent_of_the_mean_size": 7.7, "mean_absolute_difference_in_changes_between_members_as_percent_of_their_mean_size": 15.1}, "DD-PBE0 against r²SCAN": {"on_each_member's_sign": {"agree": 5, "disagree": 0}, "on_each_pair's_order": {"agree": 9, "disagree": 0, "too_close_to_tell": 1}, "mean_difference": 1.15, "mean_absolute_difference_as_percent_of_the_mean_size": 33.2, "mean_absolute_difference_in_changes_between_members_as_percent_of_their_mean_size": 40.6}, "HISS against r²SCAN": {"on_each_member's_sign": {"agree": 5, "disagree": 0}, "on_each_pair's_order": {"agree": 9, "disagree": 0, "too_close_to_tell": 1}, "mean_difference": 1.34, "mean_absolute_difference_as_percent_of_the_mean_size": 38.6, "mean_absolute_difference_in_changes_between_members_as_percent_of_their_mean_size": 15.4}, "HSE06, relaxed against r²SCAN": {"on_each_member's_sign": {"agree": 5, "disagree": 0}, "on_each_pair's_order": {"agree": 9, "disagree": 0, "too_close_to_tell": 1}, "mean_difference": 0.322, "mean_absolute_difference_as_percent_of_the_mean_size": 9.3, "mean_absolute_difference_in_changes_between_members_as_percent_of_their_mean_size": 12.5}}}, {"quantity": "the mean over cells of log10 of D, in cm²/s, at 300 °C", "methods_and_checks": ["Plane-wave PAW DFT, in periodic amorphous cells of about 72 metal atoms that a learned potential quenched and r²SCAN relaxed. r²SCAN found the structures, and the hybrids are single points there. DD-PBE0 has 1/ε∞ of exact exchange, and HISS is a double range-separated hybrid. \"HSE06, relaxed\" is no single point, but has each structure converged again in HSE06. The hybrids ran only at each cell's weightiest sites and saddles, of which there are mostly 10 to 25. The ionised vacancy's lowest site is the lowest of a search with a short anneal, net of any lasting gain that was found in the glass, and without changes that span the cell, which can lie lower. A neutral form counts only if it keeps its electrons, though one that gives them to the conduction band may lie lower. The methods share their cells, so they can agree on a difference that is only the cells' scatter, and the margin is only about one standard error of a difference. D is the diffusivity of one defect of charge +2 on a cell's network of hops, and the barrier is that of the lowest way across it. D is the vacancy's, as the net flow of O that it carries, and not a tracer's. D at the edge is for the Fermi level at the conduction edge, if the ionised vacancy freely becomes the cell's lowest neutral one, which is assumed not to move. That one's hops would raise it, and a lower neutral form would lower it. It leaves out the charge +1, and the change in vibrations between those two. We found no measured barrier or rate that is known to be this defect's, so these values are unchecked. Models of films' anneals and transistors' drift that were built on like calculations have missed their tests against measurements."], "members": [{"member": "In:Ga:Zn = 0:1:2, cooled at 30 K/ps", "note": "7 cells have it, and the standard error is about 1.0.", "r²SCAN": -13.7, "DD-PBE0": -14.6, "HISS": -15.1}, {"member": "In:Ga:Zn = 1:3:6, cooled at 10 K/ps", "note": "8 cells have it, and the standard error is about 1.0.", "HSE06": -14.7, "DD-PBE0": -14.9, "HSE06, relaxed": -14.6}, {"member": "In:Ga:Zn = 1:1:2, cooled at 30 K/ps", "note": "8 cells have it, and the standard error is about 0.4.", "r²SCAN": -12.5, "HSE06": -12.5, "DD-PBE0": -12.7, "HSE06, relaxed": -12.6}, {"member": "In:Ga:Zn = 2:1:2, cooled at 10 K/ps", "note": "7 cells have it, and the standard error is about 0.5.", "r²SCAN": -14.1, "HSE06": -14.1, "DD-PBE0": -14.2, "HISS": -15.5, "HSE06, relaxed": -14.1}, {"member": "In:Ga:Zn = 3:1:2, cooled at 10 K/ps", "note": "7 cells have it, and the standard error is about 0.7.", "r²SCAN": -13.5, "HSE06": -13.9, "DD-PBE0": -14.0, "HISS": -14.9, "HSE06, relaxed": -13.9}]}, {"quantity": "the mean over cells of log10 of D at the edge, in cm²/s, at 300 °C", "methods_and_checks": ["Plane-wave PAW DFT, in periodic amorphous cells of about 72 metal atoms that a learned potential quenched and r²SCAN relaxed. r²SCAN found the structures, and the hybrids are single points there. DD-PBE0 has 1/ε∞ of exact exchange, and HISS is a double range-separated hybrid. \"HSE06, relaxed\" is no single point, but has each structure converged again in HSE06. The hybrids ran only at each cell's weightiest sites and saddles, of which there are mostly 10 to 25. The ionised vacancy's lowest site is the lowest of a search with a short anneal, net of any lasting gain that was found in the glass, and without changes that span the cell, which can lie lower. A neutral form counts only if it keeps its electrons, though one that gives them to the conduction band may lie lower. The methods share their cells, so they can agree on a difference that is only the cells' scatter, and the margin is only about one standard error of a difference. D is the diffusivity of one defect of charge +2 on a cell's network of hops, and the barrier is that of the lowest way across it. D is the vacancy's, as the net flow of O that it carries, and not a tracer's. D at the edge is for the Fermi level at the conduction edge, if the ionised vacancy freely becomes the cell's lowest neutral one, which is assumed not to move. That one's hops would raise it, and a lower neutral form would lower it. It leaves out the charge +1, and the change in vibrations between those two. We found no measured barrier or rate that is known to be this defect's, so these values are unchecked. Models of films' anneals and transistors' drift that were built on like calculations have missed their tests against measurements."], "members": [{"member": "In:Ga:Zn = 0:1:2, cooled at 30 K/ps", "note": "7 cells have it, and the standard error is about 0.7.", "r²SCAN": -14.2}, {"member": "In:Ga:Zn = 1:3:6, cooled at 10 K/ps", "note": "8 cells have it, and the standard error is about 1.2."}, {"member": "In:Ga:Zn = 1:1:2, cooled at 30 K/ps", "note": "8 cells have it, and the standard error is about 0.5.", "r²SCAN": -12.5}, {"member": "In:Ga:Zn = 2:1:2, cooled at 10 K/ps", "note": "7 cells have it, and the standard error is about 0.5.", "r²SCAN": -14.1, "HSE06": -14.1, "HSE06, relaxed": -14.1}, {"member": "In:Ga:Zn = 3:1:2, cooled at 10 K/ps", "note": "7 cells have it, and the standard error is about 0.7.", "r²SCAN": -13.5, "HSE06": -13.9, "HISS": -15.0, "HSE06, relaxed": -13.9}]}]}